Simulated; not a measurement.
{"formula": "Au8ZnAl2", "space_group": "C2/m", "property": "Mössbauer parameters", "of": {"nucleus": "197Au"}, "method": {"name": "r²SCAN", "program": "dft", "known_error": "Those of linear gold(I) were 11 to 38% too small, and those of square-planar gold(III) up to 1.9 mm/s off, most of all where the measured one is near zero."}, "notes": ["Spin–orbit coupling is left out, which can move the gradients at and beside Au. In our tests it moved some heavy elements' by next to nothing, and Bi's in Bi₂Se₃ by over half.", "Where the asymmetry is near 1, the signs and Vzz's axis say little."], "caution": "Some of these results are doubtful; see the notes after them.", "structure": {"cell": {"a": 17.395, "b": 3.352, "c": 6.935, "beta": 109.09}, "sites": [["Au", "4i", 0.0842, 0, 0.4343], ["Au", "4i", 0.1747, 0, 0.9905], ["Au", "4i", 0.3019, 0, 0.6684], ["Au", "4i", 0.4549, 0, 0.237], ["Zn", "2a", 0, 0, 0], ["Al", "4i", 0.3141, 0, 0.3018]], "relaxed_in": "r²SCAN", "starting_structure": "a calculated one from the Alexandria database"}, "values": {"sites": {"Au1": {"isomer_shift_mm_per_s": null, "quadrupole_splitting_mm_per_s": 1.11, "Vzz_1e21_V_per_m2": 10.4, "asymmetry": 0.2, "Vzz_axis": "at 66° to its shortest bond (to Al)"}, "Au2": {"isomer_shift_mm_per_s": null, "quadrupole_splitting_mm_per_s": 1.38, "Vzz_1e21_V_per_m2": 11.3, "asymmetry": 0.99}, "Au3": {"isomer_shift_mm_per_s": null, "quadrupole_splitting_mm_per_s": 1.07, "Vzz_1e21_V_per_m2": 9.32, "asymmetry": 0.7, "Vzz_axis": "at 80° to its shortest bond (to Al)"}, "Au4": {"isomer_shift_mm_per_s": null, "quadrupole_splitting_mm_per_s": 1.31, "Vzz_1e21_V_per_m2": 11.6, "asymmetry": 0.63, "Vzz_axis": "at 54° to its shortest bond (to Al)"}}}, "ground_state": {"method": "r²SCAN", "program": "dft", "energy_above_hull_meV_per_atom": 42, "magnetic_order": "none"}, "notes_on_the_results": {"notes": ["The parameters are for atoms at rest. Velocities are for the γ ray of 77.3 keV. The splitting has the sign of eQVzz, for the ground level's tabulated quadrupole moment Q of +547 mb (Stone, IAEA, INDC(NDS)-0833, 2021). A site's number counts its element's sites in the structure's order.", "At Au1 the isomer shift comes out as +1.29 mm/s.", "At Au1, a coarser mesh of k-points changes the quadrupole splitting by 0.06 mm/s.", "At Au2 the isomer shift comes out as +1.44 mm/s.", "At Au2 the asymmetry is so near 1 that the quadrupole splitting and Vzz have no sign.", "At Au3 the isomer shift comes out as +1.43 mm/s.", "At Au3, a coarser mesh of k-points changes the quadrupole splitting by 0.06 mm/s.", "At Au4 the isomer shift comes out as +1.43 mm/s.", "By Löwdin's projections in the DFT code, Au1's d orbitals hold 9.71 electrons, and dxy + dx²−y² − (dxz + dyz)/2 − dz² is −0.04, with z along the axis of Vzz; Au2's d orbitals hold 9.69 electrons, and dxy + dx²−y² − (dxz + dyz)/2 − dz² is −0.04, with z along the axis of Vzz; Au4's d orbitals hold 9.74 electrons, and dxy + dx²−y² − (dxz + dyz)/2 − dz² is −0.02, with z along the axis of Vzz. These counts move charge from anions to cations, so they compare only between sites with like neighbours, and to about 0.03 electron. A positive imbalance makes Vzz more positive, but uneven p orbitals, which aren't counted, often outweigh it.", "The isomer shift is against a source in Pt, from the density at the nucleus by a straight line that is fitted to the measured shifts of 12 sites. It misses those by nearly a fifth of their range, so the shift isn't given as a value.", "The remaining notes are on the crystal's structure and ground state.", "Started from a learned potential's guess instead, DFT relaxes the crystal into another form, with space group C2/m and 16.81 Å³ per atom, which is 24 meV per atom lower.", "Another structure of this formula, one from Alexandria in space group P-1, lies 33 meV per atom below the crystal."]}, "run_times": {"this_property": ["r²SCAN single point with electric field gradients (11 atoms, 1,080 k-points): 60 s on 16 vCPUs (Intel Xeon).", "r²SCAN single point with electric field gradients on a coarser k-mesh as a check (11 atoms, 525 k-points): 94 s on 4 vCPUs (Intel Xeon).", "r²SCAN single point (11 atoms, 480 k-points): 35 s on 16 vCPUs (Intel Xeon).", "Together these used 32 vCPU-minutes."]}}